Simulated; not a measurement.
{"formula": "Ta2O3(TeO3)2", "space_group": "P2_1/c", "property": "point defect", "of": {"defect": "O vacancy", "site": ["O", "4e", 0.2845, 0.065, 0.9104]}, "method": {"name": "r²SCAN supercell at one k-point, searched from several starting structures in PBEsol, corrected for its size, and set against HSE06's band edges", "program": "VASP 6.6.1, with our DFT code for the band edges and the permittivity, and pydefect 0.10.1 for the correction", "known_error": "Seven anion vacancies' levels were 0.6 eV from measured ones on average; formation energies were 0.5 eV off for Schottky and Frenkel pairs, nearly all in halides, and a like calculation of neutral oxygen vacancies was 0.8 eV off."}, "notes": ["In such a compound of Ta, HSE06's gap may be too wide as well as too narrow, and the levels' depths err with it. The edges' error also passes into the formation energies of charged states, and of those with a shallow or localised carrier.", "The remaining notes are on the crystal's structure and ground state.", "In a wide-gap oxide of Ti, V, Nb, Ta, Mo or W, the gap in r²SCAN is typically 0 to 15% below the measured edge of absorption, by our tests."], "caution": "Some of these results are doubtful; see the notes after them.", "structure": {"cell": {"a": 7.155, "b": 7.557, "c": 14.731, "beta": 102.78}, "sites": [["Ta", "4e", 0.0538, 0.2011, 0.9329], ["Ta", "4e", 0.3671, 0.0042, 0.5986], ["Te", "4e", 0.1292, 0.6367, 0.8162], ["Te", "4e", 0.461, 0.064, 0.8338], ["O", "2a", 0, 0, 0], ["O", "2d", 0.5, 0, 0.5], ["O", "4e", 0.0946, 0.5923, 0.6886], ["O", "4e", 0.1142, 0.0977, 0.3531], ["O", "4e", 0.1751, 0.6705, 0.0526], ["O", "4e", 0.2076, 0.196, 0.5439], ["O", "4e", 0.2771, 0.0487, 0.7202], ["O", "4e", 0.2845, 0.065, 0.9104], ["O", "4e", 0.3986, 0.657, 0.8327], ["O", "4e", 0.4803, 0.1914, 0.3284]], "relaxed_in": "r²SCAN", "starting_structure": "a measured one from the Crystallography Open Database"}, "values": {"host_band_gap_eV": 4.67, "stable_charges": [2, 0], "further_charges_may_be_stable": true, "transition_levels": [{"charges": "+2/0", "above_valence_band_eV": 2.76, "below_conduction_band_eV": 1.92}], "formation_energy_with_fermi_level_at_valence_band_top_eV": {"+2": -3.97, "+1": -0.92, "0": 1.54}, "formation_energy_with_fermi_level_in_mid_gap_eV": 0.7, "growth_for_these_energies": {"favours_the_defect": "most", "chemical_potentials_from_elements_at_0_K_eV": {"O": -1.66}, "in_equilibrium_with": ["elemental Te", "solid Ta₆O₁₃(TeO₃)₂ (structure by analogy)"]}, "opposite_growth": {"chemical_potentials_from_elements_at_0_K_eV": {"O": -1.1}, "in_equilibrium_with": ["O₂ gas at 1000 K and 1 bar"], "adds_to_formation_energy_eV": 0.56}, "capture_of_a_carrier": {"charge_before": 0, "captures": "hole", "zero_phonon_line_eV": 2.47, "relaxation_energy_eV": 1.03, "mean_phonon_energy_meV": 61, "huang_rhys_factor": null, "classical_barrier_to_nonradiative_capture_eV": 0.5, "emission_peak_if_radiative_eV": 1.43, "emission_width_at_300_K_eV": 0.65}}, "ground_state": {"method": "r²SCAN", "program": "our DFT code", "energy_above_hull_meV_per_atom": 0, "magnetic_order": "none"}, "notes_on_the_results": {"notes": ["Charges from +2 to 0 were calculated, in a supercell of 104 atoms whose images lie 10.4 Å apart. There, at one mean-value k-point, away from Γ, VASP relaxed nine defect structures with PBEsol, and then, with r²SCAN, the best at each charge that the defect held. A relaxation stops, often at its first step in the second functional, once it is predicted to gain under 4 meV more in the first or 8 meV in the second, and that gain is counted. One that runs out of steps may have up to 50 meV left. The size correction (after Kumagai and Oba) uses a static permittivity of 20 to 27 by axis. Of three sites it is on the one that is lowest at a charge of +2, by 0.91 and 0.94 eV in PBEsol. Its other charges were started only there, and on another site its levels may differ. Of the ten sites that O has, only three were calculated.", "Aligned by the mean electrostatic potential, HSE06's valence-band top lies 0.61 eV below r²SCAN's, and its conduction-band bottom 0.32 eV above r²SCAN's, whose gap is 3.74 eV with the supercell's settings. These values leave out spin–orbit coupling, which narrows the ground state's gap by 0.10 eV. Unless it is said below, a deep level stays put while those edges move, so its depth changes by that edge's shift.", "The level (+2/0) takes more than one electron at once (negative U), and there the charge +1 lies 0.29 eV higher.", "At a charge of +2, its nearest Te (at first 1.87 Å away) moves about 0.9 Å outwards, and its nearest Ta (at first 2.03 Å away) moves about 0.3 Å outwards. At a charge of 0, its nearest Te (at first 1.87 Å away) moves about 0.5 Å inwards, and its nearest Ta (at first 2.03 Å away) moves about 0.15 Å outwards.", "At a charge of 0 the defect can capture a hole from the valence-band top, which frees 2.47 eV. The atoms then move, by 8.1 amu^½ Å in mass-weighted distance, and give 1.03 eV to phonons, so the emission peaks at 1.43 eV. Of that relaxation, 0.29 eV is the correction for the cell's size, mostly for the ions' polarisation beyond it. The motion and its forces are only those within the cell. By the forces that set off that motion, the phonons' mean energy is 61 meV, and so the Huang–Rhys factor is 17. That makes the band 0.59 eV wide at half its height in the cold, and 0.65 eV at 300 K. The two states' parabolas cross 0.50 eV up, which is the classical barrier to capture without light. Any error in HSE06's gap passes into these energies. This capture is at the level (+1/0), 2.47 eV above the valence-band top and 2.21 eV below the conduction-band bottom. That isn't among the levels above, since the state at a charge of +1 misses being stable by 0.29 eV where it comes nearest. In that state, with one unpaired electron and 61% of the atoms' spin on one Te, its nearest Te (at first 1.87 Å away) moves about 0.05 Å outwards, and its nearest Ta (at first 2.03 Å away) moves about 0.3 Å outwards. Stiff modes rule the phonons' mean energy, and far softer ones the atoms' motion, so that Huang–Rhys factor can't be trusted. The hole is taken from its band's edge, though by this method it first traps itself in this crystal, by 0.71 eV, which would lower the zero-phonon line by as much. In our tests in GaN, this method's emission peaks were 0.15 to 0.9 eV too low.", "No run was made at a negative charge, since the search stops where PBEsol shows no level of the defect's own for more electrons, so such a state isn't ruled out.", "O₂ is taken as no richer than at 1000 K and 1 bar, and all else is at 0 K. With the Fermi level less than 1.99 eV above the valence-band top its energy is below zero, so it would form until it had pushed the Fermi level back."]}, "run_times": {"this_property": ["Our DFT code, r²SCAN single point (52 atoms, 18 k-points): 15 s on 16 vCPUs (Intel Xeon).", "Our DFT code, HSE06 single point with band energies (52 atoms, 8 k-points, bands at 2 k-points): 2.1 min on 32 vCPUs (AMD EPYC).", "Our DFT code, r²SCAN single point with band energies (52 atoms, 24 k-points, bands at 4 k-points): 11 s on 16 vCPUs (AMD EPYC).", "Our DFT code, r²SCAN DFPT Γ-point phonons, permittivity and Born charges with their ground state (52 atoms, 18 k-points, further k-points of its own for the field's response): 2.8 min on 16 vCPUs (AMD EPYC).", "pydefect, finite-size charge corrections, 10 runs: 2 to 3 s each on 4 vCPUs, summing to 25 s.", "Its runs, timed or not, include those on the perfect crystal, and any on an element, but not those behind its hull of competing phases."]}}